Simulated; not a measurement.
{"formula": "KHCO2", "space_group": "Cmcm", "property": "relaxed structure and formation energy", "method": {"name": "r²SCAN", "program": "dft", "known_error": "On oxides and halides in our tests, it missed measured formation enthalpies by 0.07 eV per atom and volumes by 1% on average. Its competing phases and elements may have used one too. Put on one zero, their energies agreed within 0.13 meV per atom in nine of ten, but about one magnetic run in fifty ended in another state."}, "notes": ["A learned potential took the relaxation's first steps, and DFT finished it. No distortion of lower symmetry was looked for, except any that an order of spins or orbitals brings, so the crystal may be unstable against one.", "The hull is built from a list of measured and predicted phases of these elements, in the same method. Most of those were relaxed by a learned potential and then loosely by DFT, which in a few left the potential's cell as it was.", "The formation energy leaves out zero-point energy, which matters with so much hydrogen.", "An organic compound can lie far above the hull and still keep, since its bonds change only over high barriers.", "The formation energy is relative to bcc K, H₂ molecules, graphite and O₂ molecules.", "Our list of phases has no other structure of this formula, so none was compared.", "The gap in r²SCAN is typically 20 to 30% too narrow, by our tests."], "values": {"formation_energy_eV_per_atom": -1.378, "energy_above_hull_meV_per_atom": 96, "cohesive_energy_eV_per_atom": 4.67, "band_gap_eV": 4.79, "gap_is_direct": true, "least_direct_gap_eV": 4.79, "density_g_per_cm3": 2.04, "volume_Å3_per_atom": 13.69, "magnetic_order": "none", "dimensions_of_bonding": 3, "is_polar": false, "nearest_neighbours_Å": {"H–C": 1.11, "C–O": 1.26, "K–O": 2.81}, "neighbours": {"K": "8 O (4 at 2.81 and 4 at 2.94 Å)", "H": "1 C at 1.11 Å", "C": "1 H at 1.11 Å and 2 O at 1.26 Å (O–C–O 125°)", "O": "1 C at 1.26 Å and 4 K (2 at 2.81 and 2 at 2.94 Å)"}, "shortest_distances_of_other_pairs_Å": {"K–C": 3.19, "K–K": 3.44}, "lowest_mixture_of_other_formulas": [{"formula": "K4(CO3)2·3H2O", "space_group": "C2/c", "share_of_atoms": 0.7, "formation_energy_eV_per_atom": -1.558, "structure_is_from": "the Materials Project"}, {"formula": "K2CO3", "space_group": "P2_1/c", "share_of_atoms": 0.2, "formation_energy_eV_per_atom": -1.914, "structure_is_from": "the Materials Project"}, {"formula": "C", "share_of_atoms": 0.1}], "energy_above_that_mixture_meV_per_atom": 96}, "measured": ["Measured: formation enthalpy -679.7 kJ/mol (298.15 K, critically evaluated thermochemical data)."], "structure": {"cell": {"a": 5.895, "b": 6.75, "c": 6.88}, "sites": [["K", "4a", 0, 0, 0], ["H", "4c", 0, 0.4375, 0.25], ["C", "4c", 0, 0.6016, 0.25], ["O", "8g", 0.1897, 0.6872, 0.25]], "relaxed_in": "r²SCAN", "before_relaxation": {"source": "a calculated one from the Materials Project", "space_group": "Cmcm", "cell": {"a": 5.931, "b": 6.951, "c": 7.052}, "sites": [["K", "4a", 0, 0, 0], ["H", "4c", 0, 0.4416, 0.25], ["C", "4c", 0, 0.6018, 0.25], ["O", "8g", 0.1909, 0.6857, 0.25]]}}, "notes_on_the_results": {"notes": ["The relaxed crystal is itself among the listed phases, one from the Materials Project, and the Materials Project or the COD lists a sample in its space group.", "No moments survive from a start with parallel spins.", "The band gap is direct, at the zone-boundary point k = (0, 1, 0). Here k is in the reciprocal axes of the conventional cell."]}, "run_times": {"relaxation_and_ground_state": ["r²SCAN single point, 2 runs (10 atoms): 9 s (72 k-points, spin-polarised) and 9 s (294 k-points) on 4 vCPUs (AMD EPYC).", "r²SCAN relaxation (10 atoms, 72 k-points, 6 steps): 10 s on 4 vCPUs (AMD EPYC).", "r²SCAN single point with band energies, 3 runs (10 atoms, 72 k-points): from 5 s (bands at 15 k-points) to 9 s (bands at 101 k-points) on 4 vCPUs (AMD EPYC), summing to 21 s.", "Together these used 3.3 vCPU-minutes."]}}